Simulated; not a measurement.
{"formula": "Mg2Pd3Cu", "space_group": "P4/mmm", "property": "Bader charges", "method": {"name": "r²SCAN, with Bader's analysis of the density", "program": "our DFT code", "known_error": "In our tests on over 100 crystals, our DFT code's and VASP's mean charges of an element differed by 0.01 e in the median, and by about 0.3 e at most, in perchlorates, where our DFT code's match a calculation with all the electrons."}, "notes": ["Sites are numbered by element in the order of the structure's list, and are given only where an element's atoms differ by 0.05 e or more.", "A Bader charge is not an oxidation state: in a salt it's usually smaller, and in an alloy it also counts how the atoms share the space.", "Our own script averages the atoms' charges, and gives any maximum of the density on a bond between two like atoms of a non-metal or metalloid to those atoms.", "Electrons between the atoms, as in an electride, count as an atom's unless the density has a maximum there."], "values": {"mean_charges_e": {"Mg": 1.59, "Pd": -1.1, "Cu": 0.13}, "charges_of_unlike_sites_e": {"Pd1": -1.51, "Pd2": -0.89}, "mean_basin_volumes_Å3": {"Mg": 5.4, "Pd": 21.9, "Cu": 11.9}}, "structure": {"cell": {"a": 3.125, "c": 9.064}, "sites": [["Mg", "2g", 0, 0, 0.1768], ["Pd", "1c", 0.5, 0.5, 0], ["Pd", "2h", 0.5, 0.5, 0.3448], ["Cu", "1b", 0, 0, 0.5]], "relaxed_in": "r²SCAN", "starting_structure": "a calculated one from the Alexandria database"}, "ground_state": {"method": "r²SCAN", "program": "our DFT code", "energy_above_hull_meV_per_atom": 13, "magnetic_order": "none"}, "notes_on_the_results": {"notes": ["The remaining notes are on the crystal's structure and ground state.", "The crystal lies 13 meV per atom above another structure of this formula, one from Alexandria in space group P-3m1."]}, "run_times": {"this_property": ["Our DFT code, r²SCAN single point with Bader charges (6 atoms, 968 k-points): 12 s on 4 vCPUs (AMD EPYC)."]}}